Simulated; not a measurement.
{"property": "formation energy and charge levels of a defect in a 2D semiconductor or insulator", "host": "monolayer MoTe₂ (2H)", "formula": "MoTe2", "defect": "Cr on a site of Mo beside O on a site of Te", "symbol": "Cr_Mo–O_Te", "series": ["Atoms on a site of Mo, beside O on a site of Te, in monolayer MoTe₂, with what is put in changing", "Monolayers with Cr on the site of a cation beside O on the site of an anion, with the host changing"], "method": "Plane-wave PAW DFT in our DFT code, on a free-standing monolayer that repeats only in its plane, with no symmetry and no vibrations. r²SCAN+rVV10 made 83 rough relaxations in a cell of 36 sites at one k-point, from different sites, remade bonds, random moves and net spins, and from the lowest neutral shapes among 120 relaxations in a learned potential. The search had no starts from the learned potential PET-MAD. In 3,051 other cases its starts gave a neutral form over 0.1 eV (4% of a typical gap) below the other first starts' in 1.0%, and such a form of another defect in 2.4%. That test covered only neutral states. r²SCAN+rVV10 relaxed the lowest few at each charge in the main cell of 108 sites at Γ, and HSE06, which has no dispersion here, relaxed the lowest few of those, and each charge's shape at the next. r²SCAN+rVV10 also tried HSE06's lowest. rev-vdW-DF2 relaxed only r²SCAN+rVV10's lowest, or failing that HSE06's. Each of these three functionals has its own lattice, which is held. Forces were brought under 0.025 eV/Å. The charges from −2 to +2 were tried. The screened hybrid is a single point on HSE06's structure. It is r²SCAN with a share of exact exchange that follows the sheet's calculated screening, from 5% at short range to 100% at long range. Spin–orbit coupling is only in the values that name it, which are single points with any moment along the normal. Each listed charge's lowest state in the main cell was tested by our DFT code's search for lower electronic states. A charged cell is corrected to a lone defect by our own form of the dielectric-slab correction (after Komsa and others, Phys. Rev. X 4, 031044), with r²SCAN+rVV10's static polarisabilities and the far atoms' potentials.", "lab_check_and_known_error": "This kind missed its lab check for levels, sites and ionisation energies, and passed it for the type of doping. The levels were measured by tunnelling in Mo and W dichalcogenides on substrates, while these sheets are free, and are themselves uncertain by 0.1 to 0.35 eV. With spin–orbit shifts added, HSE06's one-electron levels missed 21 measured depths by 0.30 eV on average (14% of the gap, against a mark of 10%), mostly by being shallower, and ordered 87% of clearly different pairs rightly. Its charge transition levels missed 12 by 0.29 eV (15%), the screened hybrid's by 0.27 (14%), and both ordered only 55% rightly. HSE06 had the measured type of doping in 24 of 26 cases, and the site, shape or spin in 10 of 14, some of them measured on thicker crystals, and two hosts' ionisation energies missed by 3% on average. Before doubtful measurements were set aside those were 25 of 29, 10 of 15 and, for three hosts, 6%. No formation energy was checked against a measurement. In r²SCAN+rVV10, and mostly in Mo and W dichalcogenides, a cell about twice as large moved formation energies and levels by 0.02 eV on average (under 1% of the mean energy or gap), though a shallow carrier's can move by 0.2. In that functional VASP repeated 49 formation energies to 0.02 eV on average (0.7% of their mean size), and 99 levels to under 0.01 eV (0.3% of the gap). In 59 cases from across this kind, a search with three times the starts found an HSE06 state that was over 0.1 eV lower (4% of a typical gap) at 10 of 195 charges, by up to 0.85 eV, though at none in a Mo or W dichalcogenide.", "definitions": "A defect counts as named while its guests stay near their sites and no other atom leaves its own by most of a bond. Other defects of the same atoms, such as swaps, weren't searched in full. Charge transition levels are thermodynamic, between the lowest shapes and spins found at each charge, and include the weakly screened energy of charging a sheet in vacuum. Of the band gaps, only the screened hybrid's and G₀W₀'s have that energy too, so a level just beyond another method's edge (a negative depth) can be inside a free sheet's gap. The screened hybrid's depths can be a few tenths of an eV too large, as its gap is mostly wider than G₀W₀'s and lacks spin–orbit coupling. A substrate or a dielectric would narrow the gap, and make donors and acceptors shallower. A carrier spreads over the cell if its mean weight on the outer half of the atoms is over 60% of that on all. A charge that is only such a carrier isn't counted, and a method that doesn't hold a charge has no value for its levels. A defect that is positive at mid-gap acts as a donor, and one that is negative as an acceptor, while a neutral one may still be a deep trap. There two charges are given where a level lies within 0.1 eV, and a neutral defect's spread carrier counts as given up. The screening length is 2π times the in-plane polarisability. One-electron levels are Kohn–Sham eigenvalues above that method's valence band, aligned by the far atoms with no charge correction. They're among the ten bands on either side of the last filled one, less those that spread over the cell. Without spin or spin–orbit coupling each holds two electrons. HSE06's solid reservoirs have r²SCAN+rVV10's cells, which are scaled to its own minimum unless they hold layers, chains or molecules. In a limit that is rich in one of the host's elements, the monolayer sets the other's, and no further compound is considered. A method in which the monolayer is unstable against its elements has no such limits. Heights count from the bent sheet, and nearest atoms are in Å from the defect's middle, with z along the normal. Moments are Hirshfeld's. A small v is a vacancy.", "notes": ["The functionals differ over magnetic metals, and HSE06 suits them least, so formation energies from metallic Cr are less sure, though the levels don't rest on that. In HSE06, r²SCAN+rVV10 and rev-vdW-DF2 that metal has 3.2, 2.4 and 0.7 μB, and a cohesion of 2.8, 3.7 and 4.3 eV an atom.", "Cr_Mo–O_Te(0) has opposed moments in HSE06, which favours them, so it may be a broken-symmetry stand-in for the true spin state. Its largest moment is 2.9 μB there, and 2.4 in r²SCAN+rVV10.", "Cr_Mo–O_Te(0) ended with other moments in rev-vdW-DF2 than it started with.", "Cr_Mo–O_Te(-1) has opposed moments in HSE06, which favours them, so it may be a broken-symmetry stand-in for the true spin state. Its largest moment is 3.0 μB there, and 2.4 in r²SCAN+rVV10.", "Cr_Mo–O_Te(-1) ended with other moments in rev-vdW-DF2 than it started with.", "Cr_Mo–O_Te(-2) has opposed moments in HSE06, which favours them, so it may be a broken-symmetry stand-in for the true spin state. Its largest moment is 3.0 μB there, and 2.6 in r²SCAN+rVV10.", "At the charge +2, r²SCAN+rVV10 didn't hold a further hole at the defect.", "At the charge +1, r²SCAN+rVV10 didn't hold a further hole at the defect."], "host_values": {"lattice_constants_Å": {"HSE06": [3.512], "r²SCAN+rVV10": [3.54], "rev-vdW-DF2": [3.538]}, "bonds_in_HSE06_Å": {"Mo–Te": [2.7]}, "band_gap_eV": {"HSE06": 1.57, "screened hybrid": 1.9, "r²SCAN+rVV10": 1.17, "rev-vdW-DF2": 1.11, "r²SCAN+rVV10 with spin–orbit coupling": 1.04, "G₀W₀ from r²SCAN, on HSE06's structure": 1.67}, "valence_band_from_the_vacuum_eV": {"HSE06": -5.22, "screened hybrid": -5.4, "r²SCAN+rVV10": -5.08, "rev-vdW-DF2": -5.08, "r²SCAN+rVV10 with spin–orbit coupling": -4.95}, "static_screening_length_in_r²SCAN+rVV10_Å": 67.6, "carriers_trapped_by_the_perfect_sheet": {"about": "In the same cells and methods, the sheet with no defect was searched for a pair of holes or of electrons that traps itself, from joined atoms and broken bonds, and in HSE06 for a single carrier, from a few distortions. A positive depth means that they are lower trapped than in the band, and a negative one that the state is metastable. No barrier to trapping was calculated, and none of this was checked against a measurement.", "states": [{"carriers": "an electron", "structure_in_HSE06": "No bond is made or broken. The largest moment is 0.78 μB, on Mo.", "transition": "(0/-1)", "below_the_conduction_band_eV": {"HSE06": -0.06, "screened hybrid": 0.02}}, {"carriers": "two electrons", "structure_in_HSE06": "No bond is made or broken. The largest moment is 0.80 μB, on Mo.", "transition": "(0/-2)", "below_the_conduction_band_eV": {"HSE06": -0.33, "screened hybrid": -0.24}}]}, "formation_energy_eV_per_formula_unit": {"HSE06": -1.0, "r²SCAN+rVV10": -0.66, "rev-vdW-DF2": -0.53}}, "formation_energy_when_neutral_eV": {"from bcc Cr, O₂ gas, bcc Mo and solid Te (P3_121)": {"HSE06": -0.54, "r²SCAN+rVV10": -1.19, "rev-vdW-DF2": -1.25}, "on the two limits": "They are lower bounds, since a guest's own compounds with the host's elements may form first, which can raise them by several eV.", "Mo-rich, with Cr from bcc Cr and O from O₂ gas": {"HSE06": -1.04, "r²SCAN+rVV10": -1.52, "rev-vdW-DF2": -1.52}, "Te-rich, with Cr from bcc Cr and O from O₂ gas": {"HSE06": -1.54, "r²SCAN+rVV10": -1.85, "rev-vdW-DF2": -1.78}}, "energy_to_part_it_into_its_two_neutral_defects_eV": {"HSE06": 0.09, "r²SCAN+rVV10": 0.02, "rev-vdW-DF2": -0.05}, "charge_with_the_Fermi_level_at_mid_gap": {"HSE06": "0", "screened hybrid": "0", "r²SCAN+rVV10": "0", "rev-vdW-DF2": "0"}, "charges_stable_within_the_gap": {"HSE06": [0, -1], "screened hybrid": [0, -1]}, "charge_transition_levels": [{"transition": "(0/-1)", "from_the_vacuum_eV": {"HSE06": -4.3, "screened hybrid": -4.23, "r²SCAN+rVV10": -4.28, "rev-vdW-DF2": -4.22, "r²SCAN+rVV10 with spin–orbit coupling": -4.26}, "above_the_valence_band_eV": {"HSE06": 0.92, "screened hybrid": 1.17, "r²SCAN+rVV10": 0.8, "rev-vdW-DF2": 0.86, "r²SCAN+rVV10 with spin–orbit coupling": 0.69}, "below_the_conduction_band_eV": {"HSE06": 0.65, "screened hybrid": 0.73, "r²SCAN+rVV10": 0.38, "rev-vdW-DF2": 0.25, "r²SCAN+rVV10 with spin–orbit coupling": 0.35}}, {"transition": "(-1/-2)", "from_the_vacuum_eV": {"HSE06": -3.52, "screened hybrid": -3.41, "r²SCAN+rVV10": -3.42, "rev-vdW-DF2": -3.32, "r²SCAN+rVV10 with spin–orbit coupling": -3.41}, "above_the_valence_band_eV": {"HSE06": 1.7, "screened hybrid": 1.99, "r²SCAN+rVV10": 1.65, "rev-vdW-DF2": 1.76, "r²SCAN+rVV10 with spin–orbit coupling": 1.54}, "below_the_conduction_band_eV": {"HSE06": -0.13, "screened hybrid": -0.09, "r²SCAN+rVV10": -0.48, "rev-vdW-DF2": -0.65, "r²SCAN+rVV10 with spin–orbit coupling": -0.5}, "notes_on_the_results": {"caution": ["In HSE06 and the screened hybrid the perfect sheet's own level for trapped electrons is deeper than this one or within 0.2 eV of it, so in this step the defect holds them little better, if at all."]}}], "agreement_of_the_methods": "HSE06, r²SCAN+rVV10 and rev-vdW-DF2 agree on the sign of the formation energy from the elements, and span 0.71 eV, or 57% of the largest. HSE06, screened hybrid, r²SCAN+rVV10 and rev-vdW-DF2 agree on its charge at mid-gap. From the vacuum, the 4 functionals' (0/-1) levels span 0.08 eV, or 5% of HSE06's gap. From the vacuum, the 4 functionals' (-1/-2) levels span 0.20 eV, or 13% of HSE06's gap.", "states": [{"charge": 0, "method": "HSE06", "net_spin_μB": 0, "structure": "One Cr lies 0.06 Å along the normal and 0.34 Å sideways from a site of Mo, with 1 O at 1.97 Å, 5 Te at 2.69, 2.75 (×2) and 2.77 (×2) Å and 2 Mo at 3.09 Å. One O lies 0.93 Å inwards and 0.07 Å sideways from a site of Te, with 1 Cr at 1.97 Å and 2 Mo at 2.03 Å. The two sites are 2.71 Å apart. Of the host's atoms, these have drawn together: Mo–Mo from 3.51 to 3.14 Å. The Cr and the O are 1.98 Å apart.", "largest_moments_μB": ["Cr 2.93", "Mo -0.50", "Mo -0.50", "Mo -0.43", "Mo -0.43", "Mo -0.31", "Mo -0.31"], "Bader_charges_e": ["Cr +1.03", "O -1.15"], "one_electron_levels_in_the_gap_eV": {"HSE06": ["1.10: up, empty, 65% on Mo, 29% on Te, 6% on Cr", "1.28: up, empty, 63% on Mo, 26% on Te, 8% on Cr", "1.45: up, empty, 51% on Mo, 36% on Te, 11% on Cr", "1.30: down, empty, 78% on Mo, 21% on Te"], "r²SCAN+rVV10 with spin–orbit coupling": ["0.60: empty", "0.80: empty", "1.01: empty"]}, "nearest_atoms": ["Cr 0.00 -0.88 -0.15", "O 0.00 0.88 0.76", "Mo 1.57 1.78 -0.16", "Mo -1.57 1.78 -0.16", "Te 1.68 -2.14 1.65", "Te -1.68 -2.14 1.65", "Te 1.73 -2.24 -1.79", "Te -1.73 -2.24 -1.79", "Te 0.00 0.86 -2.21", "Te 3.37 0.84 1.69", "Te -3.37 0.84 1.69", "Te -1.70 3.77 1.70", "Te 1.70 3.77 1.70", "Mo 3.54 -1.19 -0.06", "Mo -3.54 -1.19 -0.06", "Mo 1.79 -4.32 -0.02", "Mo -1.79 -4.32 -0.02", "Mo 0.00 4.87 -0.08"], "next_states_found": [{"higher_by_eV": {"HSE06": 0.11}, "net_spin_μB": 2, "structure": "One Cr lies 0.07 Å along the normal and 0.42 Å sideways from a site of Mo, with 1 O at 1.96 Å, 5 Te at 2.67, 2.76 (×2) and 2.79 (×2) Å and 2 Mo at 3.04 Å. One O lies 0.92 Å inwards and 0.12 Å sideways from a site of Te, with 1 Cr at 1.96 Å and 2 Mo at 2.03 Å. The two sites are 2.71 Å apart. Of the host's atoms, these have drawn together: Mo–Mo from 3.51 to 3.15 Å. The Cr and the O are 1.96 Å apart. Its moments are opposed (a broken-symmetry state), so this isn't a true gap between multiplets."}, {"higher_by_eV": {"HSE06": 0.51}, "net_spin_μB": 4, "structure": "One Cr lies 0.06 Å along the normal and 0.42 Å sideways from a site of Mo, with 1 O at 1.99 Å, 5 Te at 2.70, 2.72, 2.74, 2.79 and 2.82 Å and 3 Mo at 3.00, 3.16 and 3.46 Å. One O lies 0.93 Å inwards and 0.15 Å sideways from a site of Te, with 1 Cr at 1.99 Å and 2 Mo at 1.99 and 2.05 Å. The two sites are 2.71 Å apart. Of the host's atoms, these have drawn together: Mo–Mo from 3.51 to 3.14 Å. The Cr and the O are 1.98 Å apart. Its moments are opposed (a broken-symmetry state), so this isn't a true gap between multiplets."}]}, {"charge": -1, "method": "HSE06", "net_spin_μB": 1, "structure": "One Cr lies 0.08 Å along the normal and 0.42 Å sideways from a site of Mo, with 1 O at 1.97 Å, 5 Te at 2.67, 2.75 (×2) and 2.79 (×2) Å and 2 Mo at 3.05 Å. One O lies 0.93 Å inwards and 0.13 Å sideways from a site of Te, with 1 Cr at 1.97 Å and 2 Mo at 2.03 Å. The two sites are 2.71 Å apart. Of the host's atoms, these have drawn together: Mo–Mo from 3.51 to 3.14 Å. The Cr and the O are 1.97 Å apart.", "largest_moments_μB": ["Cr 2.96", "Mo 0.71", "Mo -0.62", "Mo -0.43", "Mo -0.42", "Mo -0.34", "Mo -0.32"], "Bader_charges_e": ["Cr +1.04", "O -1.15"], "one_electron_levels_in_the_gap_eV": {"HSE06": ["0.26: up, filled, 66% on Mo, 30% on Te", "1.31: up, empty, 61% on Mo, 27% on Te, 10% on Cr", "1.56: up, empty, 53% on Mo, 36% on Te, 10% on Cr", "0.21: down, filled, 66% on Mo, 31% on Te", "1.45: down, empty, 78% on Mo, 21% on Te"], "r²SCAN+rVV10 with spin–orbit coupling": ["0.20: filled", "0.29: filled", "0.87: empty"]}, "charge_correction_eV": 0.65, "nearest_atoms": ["Cr -0.01 -0.87 -0.17", "O 0.01 0.87 0.76", "Mo -1.56 1.76 -0.17", "Mo 1.58 1.74 -0.17", "Te 1.65 -2.22 1.62", "Te -1.64 -2.21 1.63", "Te 1.70 -2.32 -1.77", "Te -1.69 -2.31 -1.78", "Te 0.00 0.84 -2.22", "Te 3.36 0.77 1.68", "Te -3.35 0.77 1.67", "Te 1.71 3.71 1.69", "Te -1.69 3.72 1.70", "Mo 3.54 -1.27 -0.07", "Mo -3.53 -1.28 -0.07", "Mo -1.79 -4.42 -0.02", "Mo 1.82 -4.42 -0.02", "Mo 0.01 4.81 -0.08", "Te -3.46 0.76 -1.84"], "next_states_found": [{"higher_by_eV": {"HSE06": 0.11}, "net_spin_μB": 3, "structure": "One Cr lies 0.08 Å along the normal and 0.41 Å sideways from a site of Mo, with 1 O at 1.96 Å, 5 Te at 2.67, 2.76 (×2) and 2.80 (×2) Å and 2 Mo at 3.05 Å. One O lies 0.93 Å inwards and 0.10 Å sideways from a site of Te, with 1 Cr at 1.96 Å and 2 Mo at 2.03 Å. The two sites are 2.71 Å apart. Of the host's atoms, these have drawn together: Mo–Mo from 3.51 to 3.15 Å. The Cr and the O are 1.95 Å apart. Its moments are opposed (a broken-symmetry state), so this isn't a true gap between multiplets."}, {"higher_by_eV": {"HSE06": 0.46}, "net_spin_μB": 5, "structure": "One Cr lies 0.06 Å along the normal and 0.41 Å sideways from a site of Mo, with 1 O at 2.00 Å, 5 Te at 2.71, 2.74, 2.77, 2.79 and 2.82 Å and 2 Mo at 3.05 and 3.14 Å. One O lies 0.94 Å inwards and 0.16 Å sideways from a site of Te, with 2 Mo at 1.99 and 2.05 Å and 1 Cr at 2.00 Å. The two sites are 2.71 Å apart. Of the host's atoms, these have drawn together: Mo–Mo from 3.51 to 3.13 Å. The Cr and the O are 2.00 Å apart. Its moments are opposed (a broken-symmetry state), so this isn't a true gap between multiplets."}]}, {"charge": -2, "method": "HSE06", "net_spin_μB": 2, "structure": "One Cr lies 0.08 Å along the normal and 0.44 Å sideways from a site of Mo, with 1 O at 1.96 Å, 5 Te at 2.69, 2.73, 2.76 (×2) and 2.81 Å and 2 Mo at 3.02 and 3.11 Å. One O lies 0.93 Å inwards and 0.13 Å sideways from a site of Te, with 1 Cr at 1.96 Å and 2 Mo at 2.04 Å. The two sites are 2.70 Å apart. Of the host's atoms, these have drawn together: Mo–Mo from 3.51 to 3.13 Å. The Cr and the O are 1.95 Å apart.", "largest_moments_μB": ["Cr 3.02", "Mo 0.75", "Mo 0.72", "Mo -0.69", "Mo -0.69", "Mo -0.45", "Te -0.17"], "Bader_charges_e": ["Cr +1.06", "O -1.17"], "one_electron_levels_in_the_gap_eV": {"HSE06": ["0.30: up, filled, 64% on Mo, 31% on Te", "0.47: up, filled, 61% on Mo, 30% on Te, 8% on Cr", "1.55: up, empty, 59% on Mo, 33% on Te, 7% on Cr", "0.22: down, filled, 65% on Mo, 29% on Te", "0.26: down, filled, 61% on Mo, 32% on Te"], "r²SCAN+rVV10 with spin–orbit coupling": ["0.01: filled", "0.19: filled", "0.26: filled", "0.36: filled", "0.58: filled"]}, "charge_correction_eV": 2.61, "nearest_atoms": ["Cr -0.03 -0.86 -0.17", "O 0.03 0.86 0.75", "Mo -1.55 1.75 -0.18", "Mo 1.58 1.80 -0.17", "Te 1.70 -2.19 1.60", "Te -1.62 -2.23 1.62", "Te 1.75 -2.28 -1.75", "Te -1.68 -2.33 -1.78", "Te 0.04 0.84 -2.25", "Te 3.38 0.75 1.64", "Te -3.32 0.75 1.67", "Te -1.66 3.71 1.69", "Te 1.74 3.73 1.72", "Mo -3.52 -1.29 -0.08", "Mo 1.85 -4.42 -0.02", "Mo -1.79 -4.43 -0.02", "Mo 3.69 -1.34 -0.07", "Mo 0.04 4.82 -0.09", "Te -3.44 0.75 -1.85"], "next_states_found": [{"higher_by_eV": {"HSE06": 0.06}, "net_spin_μB": 4, "structure": "One Cr lies 0.08 Å along the normal and 0.43 Å sideways from a site of Mo, with 1 O at 1.95 Å, 5 Te at 2.68, 2.76 (×2) and 2.80 (×2) Å and 2 Mo at 3.07 Å. One O lies 0.93 Å inwards and 0.12 Å sideways from a site of Te, with 1 Cr at 1.95 Å and 2 Mo at 2.04 Å. The two sites are 2.71 Å apart. Of the host's atoms, these have drawn together: Mo–Mo from 3.51 to 3.14 Å. The Cr and the O are 1.95 Å apart. Its moments are opposed (a broken-symmetry state), so this isn't a true gap between multiplets."}, {"higher_by_eV": {"HSE06": 0.19}, "net_spin_μB": 0, "structure": "One Cr lies 0.08 Å along the normal and 0.43 Å sideways from a site of Mo, with 1 O at 1.98 Å, 5 Te at 2.68, 2.72, 2.76, 2.79 and 2.82 Å and 3 Mo at 3.04, 3.15 and 3.50 Å. One O lies 0.93 Å inwards and 0.15 Å sideways from a site of Te, with 1 Cr at 1.98 Å and 2 Mo at 2.02 Å. The two sites are 2.71 Å apart. Of the host's atoms, these have drawn together: Mo–Mo from 3.51 to 3.10 Å. The Cr and the O are 1.99 Å apart. Its moments are opposed (a broken-symmetry state), so this isn't a true gap between multiplets."}]}], "lowest_neutral_shapes_of_the_search": [{"method": "r²SCAN+rVV10, roughly, in the small cell", "above_the_lowest_eV": 0.0, "net_spin_μB": 0, "structure": "One Cr lies 0.05 Å along the normal and 0.32 Å sideways from a site of Mo, with 1 O at 1.97 Å, 5 Te at 2.68, 2.72 (×2) and 2.75 (×2) Å and 2 Mo at 3.11 Å. One O lies 0.91 Å inwards from a site of Te, with 1 Cr at 1.97 Å and 2 Mo at 2.05 Å. The two sites are 2.71 Å apart. Of the host's atoms, these have drawn together: Mo–Mo from 3.54 to 3.16 Å. The Cr and the O are 1.97 Å apart."}, {"method": "r²SCAN+rVV10, roughly, in the small cell", "above_the_lowest_eV": 2.39, "net_spin_μB": 2, "structure": "One Mo lies 0.15 Å from the sheet's middle plane, in a hollow, with 2 Mo at 2.68 Å and 7 Te at 2.70 (×2), 2.72, 2.74, 2.88, 2.98 and 3.15 Å. One Cr lies 0.12 Å along the normal and 0.22 Å sideways from a site of Mo, with 1 O at 1.88 Å, 5 Te at 2.69 (×3), 2.80 and 2.84 Å and 1 Mo at 3.14 Å. One O lies 0.74 Å inwards and 0.66 Å sideways from a site of Te, with 1 Mo at 1.87 Å and 1 Cr at 1.88 Å. A site of Mo is empty, and around it Te–Te is 3.26, 3.31, 3.56, 3.65, 3.76 and 4.14 Å, against 3.54 and 3.59 Å in the perfect sheet. The Cr and the O are 1.88 Å apart."}], "run_times": ["r²SCAN+rVV10 single point in our DFT code (36 atoms): 14 s on 4 vCPUs (AMD EPYC).", "r²SCAN+rVV10 rough relaxations of the search, up to eight in turn, in our DFT code, 20 runs (36 atoms): 95 to 2,010 s each on 4 vCPUs (AMD EPYC 9755).", "relaxations with a learned potential, and not DFT (36 atoms): 4 s on one shared H100.", "r²SCAN+rVV10 single point in our DFT code, 5 runs (108 atoms): 46 to 440 s each on 16 vCPUs (AMD EPYC, AMD EPYC 9755).", "r²SCAN+rVV10 relaxation in our DFT code, 14 runs (108 atoms): 361 to 741 s each on 16 vCPUs (AMD EPYC 9755, Intel Xeon 6975P-C).", "HSE06 single point in our DFT code (108 atoms): 408 s on 16 vCPUs (AMD EPYC).", "HSE06 relaxation in our DFT code, 14 runs (108 atoms): 29 to 100 s each on one H100.", "HSE06 search for a lower electronic state in our DFT code, 3 runs (108 atoms): 84 to 233 s each on one H100.", "r²SCAN+rVV10 search for a lower electronic state in our DFT code, 2 runs (108 atoms): 878 to 1,414 s each on 16 vCPUs (AMD EPYC 9755).", "screened hybrid single point in our DFT code (108 atoms): 43 s on one H200.", "screened hybrid single point with a search for a lower electronic state in our DFT code, 3 runs (108 atoms): 155 to 227 s each on one H100.", "rev-vdW-DF2 single point in our DFT code (108 atoms): 52 s on 16 vCPUs (AMD EPYC).", "rev-vdW-DF2 relaxation with a search for a lower electronic state in our DFT code, 3 runs (108 atoms): 506 to 1,253 s each on 16 vCPUs (AMD EPYC 9755).", "r²SCAN+rVV10 spin–orbit single point in our DFT code (108 atoms): 17 s on one H100.", "r²SCAN+rVV10 spin–orbit single point with a search for a lower electronic state in our DFT code, 3 runs (108 atoms): 61 to 131 s each on one H100.", "r²SCAN+rVV10 search for a lower electronic state in our DFT code, in which at least one calculation stopped for want of memory (108 atoms): 1,714 s on 16 vCPUs (AMD EPYC 9755).", "r²SCAN+rVV10 search for a lower electronic state in our DFT code (108 atoms): 64 s on one H100."]}